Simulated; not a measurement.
{"material": "A free film of polar orthorhombic (Pca2₁) ZrO2 with (011) faces, 8 layers of cations thick, at its crystal's own lattice, with 3 × (O replaced by NH) on each face of the cell", "series": ["A free film of polar orthorhombic (Pca2₁) ZrO2 with (011) faces, 8 layers of cations thick, at its crystal's own lattice, with both faces ended alike. What changes is the ending.", "A free film of a compound in the phase polar orthorhombic (Pca2₁) with (011) faces, 8 layers of cations thick, at its crystal's own lattice, with 3 × (O replaced by NH) on each face of the cell. What changes is the compound.", "A free film of ZrO2 with faces that come from the fluorite cube's {110}, 8 layers of cations thick, at its crystal's own lattice, with 3 × (O replaced by NH) on each face of the cell. What changes is the phase and its face.", "A free film of polar orthorhombic (Pca2₁) ZrO2 with (011) faces, 8 layers of cations thick, at its crystal's own lattice, with n × (O replaced by NH) on each face of the cell. What changes is the number n."], "method": "Plane-wave PAW DFT in VASP 6.6.1, with static nuclei and a 600 eV cutoff, on a neutral periodic film of Zr16O26N6H6 with 14 Å of vacuum and a dipole correction. It was cut from the crystal's r²SCAN+rVV10 structure (indexed on a cell of 5.273, 5.062 and 5.085 Å at 90.0°, 90.0° and 90.0°), with a face of 5.273 × 7.175 Å at 90.0°. Energies are on a 2×1 k-mesh that is shifted off Γ. Levels are on a 2×2 one with Γ, which can miss a band's edge, and so are HSE06's energies, as differences from r²SCAN+rVV10's. One-shot HSE06 is HSE06's energy and levels on r²SCAN+rVV10's orbitals, without self-consistency. There is no vibrational energy, substrate or electrode. The learned potential PET-MAD, with an electrostatic term of ours, relaxed 1592 arrangements of a face on 1 cut of the crystal, with the inside held, and then 63 whole films. It also relaxed 5 starts made from the forms that like films take at another thickness or strain, in a smaller cell or in a like compound. This film comes from such a start. With steps from PET-MAD, r²SCAN+rVV10 relaxed 6 structures, and this is the lowest that keeps the phase. The others ended -0.01, +0.07, +0.09, +0.17 and +0.21 eV from it. No larger cell was searched, and no other phase unless this film or a like one fell into it. Every atom was free, with no symmetry. The other functionals' values are single points on that structure and on its crystal's. By our own marks, a film keeps its phase if at most a twentieth of its middle layers' bonds break, as few are new, and as vectors they lie within 0.35 Å of the crystal's on average. A bond that moves by over 1.2 Å counts as broken.", "known_errors": ["We have no measured energy for this sort of ending.", "The crystals' ionisation energies in HSE06, one-shot or self-consistent, against 9 from photoemission on oxides and GaN: 7% off on average (our mark is 10%), and 3 are too large in size; the changes between them are 71% off (mark 50%), and 24 of 27 go the right way. This missed our marks.", "A search with twice the effort, from another seed, found a lower form, by over 0.02 J/m², in 3 of 34 films with an ending or moved ions that keep their phase. The largest gain was 0.09 J/m², or 8% of their mean surface energy.", "The records give the forms so found, but a film with no such start may have missed as much.", "With hydrogen on the faces, the levels depend on which of several nearly tied arrangements is lowest. In 33 of our first 94 watered films with several forms, those within 0.1 eV of each other differed by over 0.5 eV in the vacuum's step, and by up to 1.9 eV, or 30% of an ionisation energy.", "In PBEsol, Quantum ESPRESSO's energies for each area differ from VASP's by 1.1% on average, in 82 of our bare films.", "On average over the 319 of our bare ZrO2 films that had both, one-shot HSE06 differs from self-consistent HSE06 by 0.2% in the energy for each area, +0.05 eV (+0.6%) in the ionisation energy and +0.12 eV (+2.4%) in the gap."], "doubts": ["Some of these results are doubtful; see the notes after them."], "thickness_at_the_crystal's_density_nm": 1.43, "r²SCAN+rVV10_phase": "Of the 81 bonds that its middle has as cut, it has broken 2, and it has made 2 new. As vectors they lie 0.35 Å from the crystal's. The coordination there is 6.4. So it keeps its phase.", "energies": {"about": "The film's energy over that of its crystal and the gases, for the area of its two faces, so it's their mean. The cell takes up 6 NH3 and gives off 6 H2O, as free molecules at 0 K.", "excess_energy_J_per_m2": {"r²SCAN+rVV10": 3.165, "r²SCAN": 2.96, "PBEsol": 2.721, "LDA": 2.975, "one-shot HSE06": 2.762, "HSE06": 2.759, "spread_as_percent_of_the_main_value": 14}, "the_compound's_usual_phase": "monoclinic (P2₁/c)", "the_film's_energy_over_that_phase's_crystal_and_the_gases_meV_per_cation": {"r²SCAN+rVV10": 969.0, "r²SCAN": 923.8, "PBEsol": 855.5, "LDA": 918.4, "one-shot HSE06": 877.6, "HSE06": 877.2}, "its_own_crystal's_part_of_that_meV_per_cation": {"r²SCAN+rVV10": 34.8, "r²SCAN": 50.0, "PBEsol": 52.3, "LDA": 40.1, "one-shot HSE06": 62.4, "HSE06": 62.7}, "coverage": "7.93 × (O replaced by NH) per nm²", "energy_of_the_change_from_the_bare_film_eV": {"for": "each (O replaced by NH)", "r²SCAN+rVV10": 0.966, "r²SCAN": 1.0, "PBEsol": 0.904, "LDA": 0.924, "one-shot HSE06": 0.94, "HSE06": 0.94, "methods_agree_on_the_sign": "yes"}}, "r²SCAN+rVV10_stress": {"about": "The film's stress beyond its crystal's, as the mean of its two faces. It's positive where a face would shrink, and x is along the cell's first axis.", "excess_stress_N_per_m": {"xx": 1.08, "yy": 5.95, "xy": 0.42}}, "r²SCAN+rVV10_polarisation": {"the_crystal's_bound_charge_by_formal_charges": "0.91 e on each face of the cell (39 μC/cm²), positive on the bottom", "cations'_mean_shift_against_the_anions_along_x_y_and_the_normal_A": {"in_the_crystal": [0.0, 0.205, -0.204], "in_the_film's_middle": [-0.028, 0.121, -0.035]}, "about_that_shift": "The film's is the crystal's, plus the mean change in each middle cation's offset from the centre of the 8 anions that are its nearest in the unstrained crystal.", "that_shift_in_the_middle_along_the_crystal's_as_percent_of_it": 38}, "levels_eV": {"the_top's_vacuum_over_the_bottom's": {"r²SCAN+rVV10": 0.45, "r²SCAN": 0.46, "PBEsol": 0.39, "LDA": 0.4, "HSE06": 0.52}, "about_the_edges": "Against the vacuum beside each face. The film's own edges are its last filled and first empty levels, wherever in the film they lie. The crystal's edges are those of the bulk, placed by the mean potential at the middle layers' cations, so they leave out surface states and confinement.", "the_film's_own_edges": {"r²SCAN+rVV10": {"top": {"ionisation_energy": 4.61, "electron_affinity": 1.51}, "bottom": {"ionisation_energy": 4.16, "electron_affinity": 1.06}, "gap": 3.1}, "one-shot HSE06": {"top": {"ionisation_energy": 5.23, "electron_affinity": 1.17}, "bottom": {"ionisation_energy": 4.78, "electron_affinity": 0.72}, "gap": 4.06}, "HSE06": {"top": {"ionisation_energy": 5.15, "electron_affinity": 1.35}, "bottom": {"ionisation_energy": 4.64, "electron_affinity": 0.84}, "gap": 3.8}}, "the_crystal's_edges": {"r²SCAN+rVV10": {"top": {"ionisation_energy": 5.53, "electron_affinity": 1.14}, "bottom": {"ionisation_energy": 5.07, "electron_affinity": 0.69}, "gap": 4.38}, "one-shot HSE06": {"top": {"ionisation_energy": 6.28, "electron_affinity": 0.67}, "bottom": {"ionisation_energy": 5.82, "electron_affinity": 0.21}, "gap": 5.61}, "HSE06": {"top": {"ionisation_energy": 6.2, "electron_affinity": 0.69}, "bottom": {"ionisation_energy": 5.68, "electron_affinity": 0.18}, "gap": 5.5}}, "change_in_the_crystal's_ionisation_energy_from_the_bare_film_as_the_faces'_mean": {"r²SCAN+rVV10": -0.89, "one-shot HSE06": -0.89, "HSE06": -0.95, "methods_agree_on_the_sign": "yes"}}, "r²SCAN+rVV10_structure": {"about": "Coordinations are Hoppe's effective ones, with their weighted bond lengths. An anion's charge is Bader's, with its hydrogens'. A face's anions are those down to 1.2 Å under its outer layer of cations.", "space_group_within_0.05_A": "P1", "its_cut_leaves_two_like_faces": false, "the_crystal": {"coordination": 6.8, "bond_A": 2.148, "bader_charge_e": 2.68, "anions": ["4 O on 3 cations at 2.12 Å, -1.33 e", "4 O on 4 cations at 2.19 Å, -1.35 e"]}, "layers_of_cations_from_the_top": {"coordination": [5.4, 6.5, 6.5, 6.3, 6.3, 6.6, 6.6, 5.5], "bond_A": [2.147, 2.188, 2.142, 2.135, 2.133, 2.173, 2.177, 2.158], "bader_charge_e": [2.54, 2.61, 2.66, 2.68, 2.68, 2.66, 2.61, 2.53]}, "spacings_between_them_A": [1.55, 1.924, 1.766, 1.764, 1.876, 1.878, 1.514], "their_changes_from_the_crystal's_percent": [-13.6, 7.2, -1.5, -1.7, 4.6, 4.7, -15.6], "each_face's_anions_and_any_foreign_ones_inside": {"top": ["1 NH on 3 cations at 2.26 Å, -1.21 e", "1 NH2 on 2 cations at 2.37 Å, -0.67 e", "3 O on 3 cations at 2.15 Å, -1.33 e"], "bottom": ["1 NH on 3 cations at 2.26 Å, -1.22 e", "1 NH2 on 2 cations at 2.38 Å, -0.67 e", "2 O on 3 cations at 2.15 Å, -1.35 e"], "inside": ["2 N on 4 cations at 2.17 Å, -1.69 e"]}, "cell_A": [[5.273, 0.0, 0.0], [0.0, 7.175, 0.0], [0.0, 0.0, 30.5]], "fractional_positions": {"H": "0.3923 0.9680 0.7710; 0.1256 0.9721 0.7437; 0.8929 0.4694 0.7373; 0.6553 0.7260 0.2584; 0.4182 0.2401 0.2560; 0.9132 0.7250 0.2290", "N": "0.3183 0.9728 0.7401; 0.7627 0.4706 0.7126; 0.2213 0.7578 0.6527; 0.7595 0.9540 0.3449; 0.2881 0.2388 0.2807; 0.8488 0.7281 0.2606", "O": "0.2822 0.4799 0.7080; 0.7524 0.9680 0.7036; 0.1743 0.2046 0.6623; 0.6729 0.2204 0.6455; 0.7219 0.7049 0.6429; 0.3359 0.4802 0.5967; 0.8594 0.4225 0.5890; 0.2751 0.0101 0.5870; 0.7752 0.9753 0.5851; 0.1847 0.7350 0.5346; 0.6754 0.6880 0.5343; 0.2225 0.2553 0.5266; 0.7157 0.2220 0.5235; 0.3310 0.9830 0.4770; 0.8307 0.9428 0.4711; 0.7806 0.4772 0.4696; 0.2785 0.5060 0.4657; 0.1441 0.2255 0.4233; 0.6807 0.7226 0.4132; 0.6695 0.2302 0.4065; 0.1744 0.7397 0.4035; 0.2704 0.4520 0.3551; 0.2621 0.0138 0.3530; 0.7721 0.5056 0.3462; 0.2817 0.7282 0.2964; 0.8118 0.2361 0.2901", "Zr": "0.4936 0.2284 0.7018; 0.5010 0.7213 0.6999; 0.0144 0.4868 0.6542; 0.9578 0.9769 0.6459; 0.4602 0.7538 0.5914; 0.5253 0.2428 0.5825; 0.9857 0.4892 0.5295; 0.0196 0.0057 0.5286; 0.5128 0.7364 0.4758; 0.4727 0.2518 0.4667; 0.9815 0.4825 0.4118; 0.9587 0.9817 0.4076; 0.4697 0.7401 0.3570; 0.5466 0.2266 0.3392; 0.0524 0.4793 0.2990; 0.0322 0.9844 0.2980"}}, "notes_on_the_results": {"doubts": ["By formal charges, the crystal's polarisation and any moved ions leave over 11 μC/cm² on each face. So its energy and stress include those of the field and the changed polarisation throughout it, and aren't its faces' own.", "It may be partway to the tetragonal (P4₂/nmc) phase, whose crystal, turned and evenly strained, fits its middle better than its own does: the atoms are a root-mean-square 0.27 Å off, against 0.33.", "The bare film that its change counts from is only metastable, 0.37 J/m² over one that has left the phase, in r²SCAN+rVV10."]}, "run_times": ["a crystal's r²SCAN+rVV10 relaxation in VASP, with steps from PET-MAD, 10 runs (12 to 24 atoms): 274 to 1,537 s each on 16 vCPUs (AMD EPYC, Intel Xeon).", "a search of the faces with the learned potential PET-MAD, 5 runs (48 to 54 atoms): 338 to 793 s each on 16 vCPUs (AMD EPYC, Intel Xeon).", "a film's r²SCAN+rVV10 relaxation in VASP, with steps from PET-MAD, 12 runs (48 to 54 atoms): 459 to 2,291 s each on 16 vCPUs (AMD EPYC, Intel Xeon).", "relaxations with the learned potential PET-MAD, 5 runs (48 to 54 atoms): 40 to 62 s each on 8 vCPUs (AMD EPYC, Intel Xeon).", "a film's single points in VASP, in r²SCAN+rVV10, r²SCAN, PBEsol and the LDA, with Bader's charges by critic2, 2 runs (48 to 54 atoms): 622 to 783 s each on 16 vCPUs (AMD EPYC, Intel Xeon).", "a film's one-shot HSE06 single point in VASP, after one in r²SCAN+rVV10, 2 runs (48 to 54 atoms): 748 to 1,087 s each on 16 vCPUs (AMD EPYC, Intel Xeon).", "a film's HSE06 single point in VASP, after one in r²SCAN+rVV10, 2 runs (48 to 54 atoms): 4,856 to 6,086 s each on 32 vCPUs (AMD EPYC, Intel Xeon).", "a crystal's single points in VASP, in r²SCAN+rVV10, r²SCAN, PBEsol and the LDA, with Bader's charges by critic2 (12 atoms): 174 s on 8 vCPUs (AMD EPYC).", "a crystal's one-shot HSE06 single point in VASP, after one in r²SCAN+rVV10, 3 runs (12 atoms): 171 to 197 s each on 8 vCPUs (AMD EPYC).", "a crystal's HSE06 single point in VASP, after one in r²SCAN+rVV10, 3 runs (12 atoms): 850 to 1,197 s each on 32 vCPUs (AMD EPYC).", "a crystal's single points in VASP, in r²SCAN+rVV10, r²SCAN, PBEsol and the LDA, with Bader's charges by critic2, 2 runs (12 atoms): 179 to 240 s each on 16 vCPUs (AMD EPYC).", "a crystal's r²SCAN+rVV10 relaxation in VASP, with steps from PET-MAD, 2 runs (12 atoms): 330 to 446 s each on 8 vCPUs (Intel Xeon).", "a molecule's r²SCAN+rVV10 relaxation in VASP, and its single points in the other functionals, 2 runs (3 to 4 atoms): 344 to 457 s each on 16 vCPUs (AMD EPYC, Intel Xeon)."]}